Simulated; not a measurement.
{"formula": "LiCo5S8", "space_group": "F-43m", "property": "magnetic ground state among collinear orders", "method": {"name": "r²SCAN", "program": "dft", "known_error": "On metals of V to Ni other than oxides and halides in our tests, it told rightly whether a magnet has a net moment or is an antiferromagnet in 82 of 96, made strong magnets' net moments 14% too large on average, and gave moments to 13 of 22 that have no magnetic order. Its competing phases and elements may have used any of our builds. Put on one zero, their energies agreed within 0.13 meV per atom in nine of ten, but about one magnetic run in fifty ended in another state."}, "notes": ["The moments are spins alone, and a site's is that within a sphere whose radius is about 0.4 of its atom's shortest bond.", "A label such as Co1 counts that element's sites, in the structure's order.", "The polarisation is averaged over about 0.1 eV.", "In our tests r²SCAN made most magnetic metals' net moments too large, a few by over half. A weak moment can be several times too large, and even a large one may not be real.", "Without a U, r²SCAN can turn an insulating sulfide or selenide with moments into a metal, as r²SCAN did GaV₄S₈ in our tests, though most such metals had no gap in HSE06 either."], "caution": "Some of these results are doubtful; see the notes after them.", "values": {"magnetic_order": "ferromagnetic", "kind_of_order_is_decided_in_this_method": true, "net_moment_μB_per_formula_unit": 2.0, "magnetisation_T": 0.11, "site_moments_μB": {"Co1": 1.95}, "spin_polarisation_at_fermi_level_percent": 85, "whole_band_gap_of_the_insulating_spin_eV": 0.7, "list_of_orders": [{"order": "parallel spins", "energy_meV_per_magnetic_atom": 0}, {"order": "spins opposed in 1/4 of the Co1–Co1 pairs at 6.72 Å", "energy_meV_per_magnetic_atom": 25}, {"order": "spins opposed in 2/3 of the Co1–Co1 pairs at 6.72 Å", "energy_meV_per_magnetic_atom": 32}, {"order": "spins opposed in half of the Co1–Co1 pairs at 6.72 Å", "energy_meV_per_magnetic_atom": 42}]}, "structure": {"cell": {"a": 9.505}, "sites": [["Li", "4a", 0, 0, 0], ["Co", "4c", 0.25, 0.25, 0.25], ["Co", "16e", 0.627, 0.627, 0.627], ["S", "16e", 0.3861, 0.3861, 0.3861], ["S", "16e", 0.8597, 0.8597, 0.8597]], "relaxed_in": "r²SCAN", "starting_structure": "a calculated one from the Alexandria database"}, "ground_state": {"method": "r²SCAN", "program": "dft", "energy_above_hull_meV_per_atom": 25}, "notes_on_the_results": {"notes": ["By their coarse meshes of k-points, the list's energies can be several meV off.", "This is the lowest state found from 24 collinear starts. The list's distances and energies, per magnetic atom, are from rougher runs with fewer k-points, on the structure relaxed from parallel spins. With the full k-points, and relaxed only where that promised a gain, the best other state of short period (spins opposed in 2/3 of the pairs at 6.72 Å) lies 32 meV per magnetic atom higher. An order that turns over less often, as with two layers up and two down, or unevenly, as with one spin in four, lies closer to parallel spins, at +27 meV per magnetic atom with the full k-points, but isn't counted as the best other state. The list leaves out the state without moments, which lies at +812. The atoms that count as magnetic here are 1/5 of the Co.", "The Co ions lie on a symmetry axis and, by a rough count from the net moment, may have their d level partly filled. Uniform strains that split it led to no clearly lower state, but no run started from a Jahn–Teller distortion that alternates from ion to ion. So r²SCAN could have missed a gap that needs such a distortion, or an order of the orbitals or charges.", "The ground state's Fermi level lies about 0.3 eV below a gap of about 0.4 eV, with 1 hole between them for every 14 atoms. It is a half-metal, with its gap in the minority spin. The polarisation's average reaches an edge of that gap, so the polarisation isn't a half-metal's 100% in the other spin, and the crystal may only be near one."]}}